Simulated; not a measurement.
{"formula": "AuScS2", "space_group": "C2/c", "property": "Bader charges", "method": {"name": "r²SCAN, with Bader's analysis of the density", "program": "our DFT code", "known_error": "In our tests on over 100 crystals, our DFT code's and VASP's mean charges of an element differed by 0.01 e in the median, and by about 0.3 e at most, in perchlorates, where our DFT code's match a calculation with all the electrons."}, "notes": ["A Bader charge is not an oxidation state: in a salt it's usually smaller, and in an alloy it also counts how the atoms share the space.", "Our own script averages the atoms' charges, and gives any maximum of the density on a bond between two like atoms of a non-metal or metalloid to those atoms.", "The values leave out spin–orbit coupling.", "The remaining notes are on the crystal's structure and ground state.", "The gap in r²SCAN is typically 20 to 30% too narrow, by our tests."], "values": {"mean_charges_e": {"Au": 0.2, "Sc": 1.88, "S": -1.04}, "mean_basin_volumes_Å3": {"Au": 26.4, "Sc": 10.1, "S": 25.3}}, "structure": {"cell": {"a": 14.411, "b": 3.81, "c": 6.594, "beta": 105.76}, "sites": [["Au", "4a", 0, 0, 0], ["Sc", "4c", 0.25, 0.25, 0], ["S", "8f", 0.1519, 0.2444, 0.6105]], "relaxed_in": "r²SCAN", "starting_structure": "a calculated one from the Alexandria database"}, "ground_state": {"method": "r²SCAN", "program": "our DFT code", "energy_above_hull_meV_per_atom": 43, "magnetic_order": "none"}, "run_times": {"this_property": ["Our DFT code, r²SCAN single point with Bader charges (8 atoms, 240 k-points): 15 s on 4 vCPUs (AMD EPYC)."]}}